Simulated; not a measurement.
{"series": "Core levels after adsorption of NH3 on hydroxylated crystalline oxides", "what_changes": "the oxide", "about": "These values are gathered from the members' own records, and the series may have further members that aren't given here. A pair of members is compared in the methods that have both. The methods disagree on it if two put it in opposite orders, each by more than any stated margin, and it's otherwise too close to tell if one is within that margin. Signs are counted likewise. A percentage is null where the mean size is within the margin. Agreement between methods doesn't show that they're right.", "quantities": [{"quantity": "N 1s binding energy from the clean face's vacuum level, in eV", "methods_and_checks": ["Plane-wave PAW DFT in VASP 6.6.1, as the difference of total energies with and without a core hole, corrected on a surface for the hole's periodic images. Each functional takes the same structure, which r²SCAN+rVV10 in our DFT code relaxed, mostly from a learned potential's proposal. Each element's binding energies are tied to one measured line, so the functionals' agreement on their size shows little, and it's their changes between members that test them. The runs have a frozen core, and on our test molecules r²SCAN's 2p shifts of Al, Si, P and S were on average 6 to 7% larger than all-electron PySCF's, by up to 0.6 eV, and some metals' were off by as large a share or more. A small shift whose initial- and final-state parts nearly cancel can be off by a larger one. A member with unlike atoms of an element gives the sort that its note names. Unless the quantity names an element, that atom can be of another element from one member to the next, as the one that binds comes first. Outside metals each face has its own zero, its vacuum level, so a change of binding energy between faces includes that of their potentials, and spectra wouldn't show it as it stands. Members can differ in their site and coverage, and their own records have the known errors."], "members": [{"member": "α-cristobalite SiO₂(101) with 4.9 single silanols per nm²", "note": "1s of N in NH3 (which has no bond to the surface), bonded to 3 H; its sort is unchecked against measurements", "r²SCAN": 405.84, "HSE06": 405.85, "PBEsol": 405.8}, {"member": "hydroxylated anatase TiO₂(001), with 4.7 terminal OH per nm²", "note": "1s of N in NH3, bonded to 3 H, and to Ti of the surface", "r²SCAN": 405.87, "HSE06": 405.99, "PBEsol": 405.76}, {"member": "hydroxylated wurtzite ZnO(0001), with 5.6 bridging OH per nm²", "note": "1s of N in NH3, bonded to 3 H, and to Zn of the surface; its own record has a doubt", "r²SCAN": 402.69, "HSE06": 402.72, "PBEsol": 402.67}, {"member": "hydroxylated monoclinic ZrO₂(-111), with 4.5 bridging OH per nm²", "note": "1s of N in NH3, bonded to 3 H, and to Zr of the surface; its sort is unchecked against measurements", "r²SCAN": 404.36, "HSE06": 404.4, "PBEsol": 404.3}, {"member": "hydroxylated monoclinic HfO₂(-111), with 2.3 terminal OH and 2.3 bridging OH per nm²", "note": "1s of N in NH3, bonded to 3 H, and to Hf of the surface; its sort is unchecked against measurements", "r²SCAN": 405.07, "HSE06": 405.12, "PBEsol": 404.99}], "agreement": {"margin": 0.1, "all methods": {"on_each_member's_sign": {"agree": 5, "disagree": 0}, "on_each_pair's_order": {"agree": 9, "disagree": 0, "too_close_to_tell": 1}}, "HSE06 against r²SCAN": {"on_each_member's_sign": {"agree": 5, "disagree": 0}, "on_each_pair's_order": {"agree": 9, "disagree": 0, "too_close_to_tell": 1}, "mean_difference": 0.05, "mean_absolute_difference_as_percent_of_the_mean_size": 0.0, "mean_absolute_difference_in_changes_between_members_as_percent_of_their_mean_size": 3.1}, "PBEsol against r²SCAN": {"on_each_member's_sign": {"agree": 5, "disagree": 0}, "on_each_pair's_order": {"agree": 9, "disagree": 0, "too_close_to_tell": 1}, "mean_difference": -0.062, "mean_absolute_difference_as_percent_of_the_mean_size": 0.0, "mean_absolute_difference_in_changes_between_members_as_percent_of_their_mean_size": 2.8}}}, {"quantity": "shift from free NH3's N bonded to 3 H, in eV", "methods_and_checks": ["Plane-wave PAW DFT in VASP 6.6.1, as the difference of total energies with and without a core hole, corrected on a surface for the hole's periodic images. Each functional takes the same structure, which r²SCAN+rVV10 in our DFT code relaxed, mostly from a learned potential's proposal. Each element's binding energies are tied to one measured line, so the functionals' agreement on their size shows little, and it's their changes between members that test them. The runs have a frozen core, and on our test molecules r²SCAN's 2p shifts of Al, Si, P and S were on average 6 to 7% larger than all-electron PySCF's, by up to 0.6 eV, and some metals' were off by as large a share or more. A small shift whose initial- and final-state parts nearly cancel can be off by a larger one. A member with unlike atoms of an element gives the sort that its note names. Unless the quantity names an element, that atom can be of another element from one member to the next, as the one that binds comes first. Outside metals each face has its own zero, its vacuum level, so a change of binding energy between faces includes that of their potentials, and spectra wouldn't show it as it stands. Members can differ in their site and coverage, and their own records have the known errors."], "members": [{"member": "α-cristobalite SiO₂(101) with 4.9 single silanols per nm²", "note": "1s of N in NH3 (which has no bond to the surface), bonded to 3 H; counted from free NH3's N bonded to 3 H; its sort is unchecked against measurements", "r²SCAN": 0.32, "HSE06": 0.33, "PBEsol": 0.28}, {"member": "hydroxylated anatase TiO₂(001), with 4.7 terminal OH per nm²", "note": "1s of N in NH3, bonded to 3 H, and to Ti of the surface; counted from free NH3's N bonded to 3 H", "r²SCAN": 0.35, "HSE06": 0.47, "PBEsol": 0.24}, {"member": "hydroxylated wurtzite ZnO(0001), with 5.6 bridging OH per nm²", "note": "1s of N in NH3, bonded to 3 H, and to Zn of the surface; counted from free NH3's N bonded to 3 H; its own record has a doubt", "r²SCAN": -2.83, "HSE06": -2.8, "PBEsol": -2.85}, {"member": "hydroxylated monoclinic ZrO₂(-111), with 4.5 bridging OH per nm²", "note": "1s of N in NH3, bonded to 3 H, and to Zr of the surface; counted from free NH3's N bonded to 3 H; its sort is unchecked against measurements", "r²SCAN": -1.16, "HSE06": -1.12, "PBEsol": -1.22}, {"member": "hydroxylated monoclinic HfO₂(-111), with 2.3 terminal OH and 2.3 bridging OH per nm²", "note": "1s of N in NH3, bonded to 3 H, and to Hf of the surface; counted from free NH3's N bonded to 3 H; its sort is unchecked against measurements", "r²SCAN": -0.45, "HSE06": -0.4, "PBEsol": -0.53}], "agreement": {"margin": 0.1, "all methods": {"on_each_member's_sign": {"agree": 5, "disagree": 0}, "on_each_pair's_order": {"agree": 9, "disagree": 0, "too_close_to_tell": 1}}, "HSE06 against r²SCAN": {"on_each_member's_sign": {"agree": 5, "disagree": 0}, "on_each_pair's_order": {"agree": 9, "disagree": 0, "too_close_to_tell": 1}, "mean_difference": 0.05, "mean_absolute_difference_as_percent_of_the_mean_size": 4.9, "mean_absolute_difference_in_changes_between_members_as_percent_of_their_mean_size": 3.1}, "PBEsol against r²SCAN": {"on_each_member's_sign": {"agree": 5, "disagree": 0}, "on_each_pair's_order": {"agree": 9, "disagree": 0, "too_close_to_tell": 1}, "mean_difference": -0.062, "mean_absolute_difference_as_percent_of_the_mean_size": 6.1, "mean_absolute_difference_in_changes_between_members_as_percent_of_their_mean_size": 2.8}}}, {"quantity": "shift from the substrate's own line, of a surface atom that the species has changed, in eV", "methods_and_checks": ["Plane-wave PAW DFT in VASP 6.6.1, as the difference of total energies with and without a core hole, corrected on a surface for the hole's periodic images. Each functional takes the same structure, which r²SCAN+rVV10 in our DFT code relaxed, mostly from a learned potential's proposal. Each element's binding energies are tied to one measured line, so the functionals' agreement on their size shows little, and it's their changes between members that test them. The runs have a frozen core, and on our test molecules r²SCAN's 2p shifts of Al, Si, P and S were on average 6 to 7% larger than all-electron PySCF's, by up to 0.6 eV, and some metals' were off by as large a share or more. A small shift whose initial- and final-state parts nearly cancel can be off by a larger one. A member with unlike atoms of an element gives the sort that its note names. Unless the quantity names an element, that atom can be of another element from one member to the next, as the one that binds comes first. Outside metals each face has its own zero, its vacuum level, so a change of binding energy between faces includes that of their potentials, and spectra wouldn't show it as it stands. Members can differ in their site and coverage, and their own records have the known errors."], "members": [{"member": "hydroxylated anatase TiO₂(001), with 4.7 terminal OH per nm²", "note": "2p3/2 of surface Ti bonded to 5 O, and to N of the species", "r²SCAN": -0.06, "HSE06": -0.13, "PBEsol": -0.03}, {"member": "hydroxylated wurtzite ZnO(0001), with 5.6 bridging OH per nm²", "note": "2p3/2 of surface Zn bonded to 3 O, and to N of the species; its own record has a doubt. Its polar slab has a field that, by a PBEsol test of one ending, lowers the top's lines against the substrate's own by roughly 0.2 eV, which can be most of a shift.", "r²SCAN": 0.43, "HSE06": 0.5, "PBEsol": 0.39}, {"member": "hydroxylated monoclinic ZrO₂(-111), with 4.5 bridging OH per nm²", "note": "3d5/2 of surface Zr bonded to 6 O, and to N of the species; its sort is unchecked against measurements", "r²SCAN": -0.32, "HSE06": -0.35, "PBEsol": -0.3}, {"member": "hydroxylated monoclinic HfO₂(-111), with 2.3 terminal OH and 2.3 bridging OH per nm²", "note": "4f7/2 of surface Hf bonded to 6 O, and to N of the species; its sort is unchecked against measurements", "r²SCAN": 0.13, "HSE06": 0.13, "PBEsol": 0.12}], "agreement": {"margin": 0.1, "all methods": {"on_each_member's_sign": {"agree": 3, "disagree": 0, "too_close_to_tell": 1}, "on_each_pair's_order": {"agree": 6, "disagree": 0}}, "HSE06 against r²SCAN": {"on_each_member's_sign": {"agree": 3, "disagree": 0, "too_close_to_tell": 1}, "on_each_pair's_order": {"agree": 6, "disagree": 0}, "mean_difference": -0.0075, "mean_absolute_difference_as_percent_of_the_mean_size": 18.1, "mean_absolute_difference_in_changes_between_members_as_percent_of_their_mean_size": 18.4}, "PBEsol against r²SCAN": {"on_each_member's_sign": {"agree": 3, "disagree": 0, "too_close_to_tell": 1}, "on_each_pair's_order": {"agree": 6, "disagree": 0}, "mean_difference": 0.0, "mean_absolute_difference_as_percent_of_the_mean_size": 10.6, "mean_absolute_difference_in_changes_between_members_as_percent_of_their_mean_size": 9.8}}}]}